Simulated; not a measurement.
{"formula": "Li2TaN2F", "space_group": "Pmmn", "property": "relaxed structure and formation energy", "method": {"name": "r²SCAN", "program": "dft", "known_error": "On compounds other than oxides and halides in our tests, it missed measured formation enthalpies by 0.06 eV per atom and volumes by 1.6% on average. Its competing phases and elements may have used any of our builds. Put on one zero, their energies agreed within 0.13 meV per atom in nine of ten, but about one magnetic run in fifty ended in another state."}, "notes": ["A learned potential took the relaxation's first steps, and DFT finished it. No distortion of lower symmetry was looked for, except any that an order of spins or orbitals brings, so the crystal may be unstable against one.", "The values with spin–orbit coupling rest on a further run, with no atom moved. All the others leave it out.", "The hull is built from a list of measured and predicted phases of these elements, in the same method. Most of those were relaxed by a learned potential and then loosely by DFT, which in a few left the potential's cell as it was.", "In our tests the cohesive energies of 22 transition metals missed by 0.4 eV per atom on average, and a compound carries its elements' errors in proportion.", "A label such as Li1 counts that element's sites, in the structure's order.", "The formation energy is relative to bcc Li, bcc Ta, N₂ molecules and F₂ molecules.", "Our list of phases has no other structure of this formula, so none was compared.", "The gap in r²SCAN is typically 20 to 30% too narrow, by our tests."], "structure": {"origin_choice": 2, "cell": {"a": 3.071, "b": 4.082, "c": 9.319}, "sites": [["Li", "2a", 0.25, 0.25, 0.079], ["Li", "2a", 0.25, 0.25, 0.7867], ["Ta", "2a", 0.25, 0.25, 0.3922], ["N", "2b", 0.25, 0.75, 0.4334], ["N", "2b", 0.25, 0.75, 0.7422], ["F", "2b", 0.25, 0.75, 0.0716]], "relaxed_in": "r²SCAN", "before_relaxation": {"source": "a calculated one, made by putting other elements into a structure from the Materials Project or the Crystallography Open Database and relaxing it with the learned potential PET-OMat", "space_group": "Pmmn", "origin_choice": 2, "cell": {"a": 3.103, "b": 4.131, "c": 9.342}, "sites": [["Li", "2a", 0.25, 0.25, 0.0786], ["Li", "2a", 0.25, 0.25, 0.7789], ["Ta", "2a", 0.25, 0.25, 0.3936], ["N", "2b", 0.25, 0.75, 0.43], ["N", "2b", 0.25, 0.75, 0.74], ["F", "2b", 0.25, 0.75, 0.0723]]}}, "values": {"formation_energy_eV_per_atom": -1.882, "energy_above_hull_meV_per_atom": 26, "cohesive_energy_eV_per_atom": 5.48, "band_gap_eV": 2.12, "gap_is_direct": true, "least_direct_gap_eV": 2.12, "density_g_per_cm3": 6.88, "volume_Å3_per_atom": 9.73, "magnetic_order": "none", "formation_energy_with_spin_orbit_eV_per_atom": -1.88, "band_gap_with_spin_orbit_eV": 2.09, "least_direct_gap_with_spin_orbit_eV": 2.12, "dimensions_of_bonding": 3, "is_polar": false, "nearest_neighbours_Å": {"Ta–N": 1.98, "Li–F": 2.03}, "neighbours": {"Li1": "4 F (2 at 2.04 and 2 at 2.08 Å) and 2 N at 2.27 Å [LiF₄N₂ octahedron, angles 85 to 95°]", "Li2": "2 F at 2.03 Å and 4 N (2 at 2.08 and 2 at 2.56 Å) [LiF₂N₄ octahedron, uneven bonds, angles 74 to 99°]", "Ta": "6 N (2 at 1.98, 2 at 2.08 and 2 at 2.24 Å) [TaN₆ octahedron, uneven bonds, angles 82 to 102°]", "N1": "4 Ta (2 at 2.08 and 2 at 2.24 Å) and 2 Li at 2.56 Å", "N2": "2 Ta at 1.98 Å and 4 Li (2 at 2.08 and 2 at 2.27 Å)", "F": "6 Li (2 at 2.03, 2 at 2.04 and 2 at 2.08 Å)"}, "shortest_distances_of_other_pairs_Å": {"Li–Li": 2.72, "Li–Ta": 2.92, "Ta–Ta": 3.07}, "lowest_mixture_of_other_formulas": [{"formula": "LiTaN2", "space_group": "I4_1/amd", "share_of_atoms": 0.667, "formation_energy_eV_per_atom": -1.276, "structure_is_from": "the Materials Project"}, {"formula": "LiF", "space_group": "Fm-3m", "share_of_atoms": 0.333, "formation_energy_eV_per_atom": -3.171, "structure_is_from": "the Materials Project"}], "energy_above_that_mixture_meV_per_atom": 26}, "notes_on_the_results": {"notes": ["Through its 2 N and 4 F, Li1 shares edges with 11 Li and 1 Ta, and corners with 4 Li (Li–F–Li 176 to 178°) and 2 Ta. Through its 4 N and 2 F, Li2 shares edges with 7 Li and 5 Ta, and corners with 4 Li (Li–N/F–Li 157 to 178°) and 2 Ta. Through its 6 N, Ta shares edges with 6 Li and 6 Ta, and corners with 4 Li and 2 Ta (Ta–N–Ta 159°).", "No moments survive from a start with parallel spins.", "The band gap is direct, at the zone-boundary point k = (0, 0, 0.5). The conduction bands are as low at Γ, to within 0.01 eV. Here k is in the reciprocal axes of the conventional cell."]}, "run_times": {"relaxation_and_ground_state": ["r²SCAN single point, 3 runs (12 atoms): from 10 s (72 k-points, spin-polarised) to 10 s (60 k-points) on 4 vCPUs (Intel Xeon), summing to 30 s.", "r²SCAN relaxation (12 atoms, 72 k-points, 7 steps): 27 s on 4 vCPUs (Intel Xeon).", "r²SCAN single point with band energies, 2 runs (12 atoms, 72 k-points): 8 s (bands at 32 k-points) and 15 s (bands at 117 k-points) on 4 vCPUs (Intel Xeon).", "r²SCAN+SOC single point with band energies (12 atoms, 60 k-points, bands at 14 k-points): 11 s on 16 vCPUs (Intel Xeon).", "Together these used 8.3 vCPU-minutes."]}}